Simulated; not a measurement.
{"formula": "ScFeSi", "space_group": "Pnma", "property": "surface energy and work function", "of": {"face": "(0 0 1)", "termination": "half a plane of Si, with half a plane of Fe at 0.47 Å, half a plane of Fe at 1.40 Å, half a plane of Si at 1.87 Å and Sc at 2.29 Å beneath it as cut"}, "method": {"name": "r²SCAN on a slab", "program": "dft", "known_error": "In our r²SCAN tests on four faces of Fe and Ni, work functions were 0.25 to 1.0 eV too low, and Fe's mean surface energy matched measurement; other magnets' are untested."}, "notes": ["The slab was started in the crystal's magnetic order, and no other was tried at the face.", "The surface stress is rough: in our test on one face of a metal, it went from 0.8 to 1.9 N/m with the mesh and the thickness.", "The moments are sizes, for each element's outermost atoms, however deep those lie. Each is within a sphere whose radius is about 0.4 of its atom's shortest bond, so a change in that bond at the face changes the value by that alone.", "The cut isn't flat, but goes round some atoms.", "The cut breaks 24.8 Sc–Fe (2.92 to 3.20 Å), 20.7 Sc–Si (2.72 to 2.78 Å), 8.3 Fe–Si (2.54 to 2.60 Å) and 8.3 Sc–Sc (3.29 Å) bonds per nm², for the two new faces together.", "The slab is bare and stoichiometric. A learned potential (PET-OMat) chose its cut and starting positions, from which r²SCAN relaxed it. A reconstruction may have been missed, and no other thickness was tried.", "The remaining notes are on the crystal's structure and ground state.", "r²SCAN can give a metal moments that are too large, or that the real one lacks, and can choose the wrong order."], "caution": "The crystal's structure or ground state is in some doubt; see the notes after the results.", "values": {"surface_energy_J_per_m2": 2.11, "work_function_eV": 4.03, "tensile_surface_stress_averaged_over_directions_N_per_m": 0.4, "outer_atoms_move_out_from_slab_middle_A": {"Si": -0.25}, "moment_within_spheres_of_topmost_atoms_μB": {"Fe": 2.43}, "their_moment_within_spheres_in_the_crystal_μB": {"Fe": 2.39}}, "structure": {"cell": {"a": 6.605, "b": 3.663, "c": 7.626}, "sites": [["Sc", "4c", -0.0315, 0.25, 0.177], ["Fe", "4c", 0.3676, 0.25, 0.9407], ["Si", "4c", 0.2305, 0.25, 0.6248]], "relaxed_in": "r²SCAN", "starting_structure": "a calculated one from the Materials Project", "slab": {"atoms": 48, "thickness_A": 15.3, "surface_cell": {"a": 3.66, "b": 13.21, "gamma": 90.0}}}, "ground_state": {"method": "r²SCAN", "program": "dft", "energy_above_hull_meV_per_atom": 0, "magnetic_order": "antiferromagnetic"}, "notes_on_the_results": {"notes": ["Another cut of this face gives 2.05 J/m².", "The remaining notes are on the crystal's structure and ground state.", "The crystal's relaxation moved far from the starting structure.", "In its magnetic order, a distortion shifts atoms by up to 0.02 Å, which is averaged out in the structure that is given."]}, "run_times": {"this_property": ["The learned potential PET-OMat, first guess at the structure, which DFT may not use (24 atoms): 8 s on 4 vCPUs (Intel Xeon).", "The learned potential PET-OMat, screening and relaxations of candidate slabs, 4 runs: from 77 s (at most 135 atoms, 3 faces) to 2.9 min (at most 96 atoms, 9 faces) on 16 vCPUs, summing to 7.2 min.", "r²SCAN relaxation in a fixed cell, 4 runs (48 atoms, spin-polarised, cell with vacuum): from 2.2 min (30 k-points, 7 steps) to 5.5 min (40 k-points, 5 steps) on 16 vCPUs (AMD EPYC), summing to 16 min.", "r²SCAN single point, 7 runs (spin-polarised): from 71 s (24 atoms, 600 k-points) to 4.9 min (48 atoms, 90 k-points, cell with vacuum) on 16 vCPUs (AMD EPYC), summing to 18 min.", "Together these used 11 vCPU-hours.", "These runs were for 4 cuts of its faces together."]}}